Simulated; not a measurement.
{"formula": "La5AsS5", "space_group": "C2/m", "property": "optical response and colour of a metal", "method": {"name": "r²SCAN+rVV10", "program": "dft", "known_error": "In our tests on 21 metals, its reflectance near 633 nm missed the measured one by 4 percentage points in the median, but by 19 to 28 in copper, TiN and AuAl₂, and in an earlier test by 38 in VN."}, "notes": ["The spectrum is that of independent particles, without local fields or spin–orbit coupling. The free electrons' damping isn't calculated, but taken as 0.1 eV. The transitions between bands are smeared by 0.1 eV, and their lifetimes, which would smooth peaks and dips, are left out.", "A reflectance is a flat surface's at normal incidence, and the colour is that of its mirror reflection in daylight. They and ε are means over polarisations. The film is free-standing and has that mean ε, and the sunlight is AM1.5G. The sphere is far smaller than the wavelength, and a value for a range is a mean over photon energy. The dip is the lowest clear local minimum from 390 to 750 nm, and its place is only rough.", "r²SCAN+rVV10 misplaces the f levels of La, so the transitions from or to them are unreliable.", "The lowest plasmon is taken as the first energy at which ε₁ rises through zero with an ε₂ under 2, or under 5 if that zero is sharp. The strongest peak of energy loss can lie far higher."], "structure": {"cell": {"a": 13.266, "b": 5.9, "c": 8.397, "beta": 108.39}, "sites": [["La", "2a", 0, 0, 0], ["La", "4i", 0.3341, 0, 0.6613], ["La", "4i", 0.339, 0, 0.1773], ["As", "2b", 0, 0.5, 0], ["S", "2d", 0, 0.5, 0.5], ["S", "4i", 0.1698, 0, 0.3306], ["S", "4i", 0.1739, 0, 0.8447]], "relaxed_in": "r²SCAN+rVV10", "starting_structure": "a calculated one from the Alexandria database"}, "values": {"unscreened_plasma_energy_of_free_electrons_eV": 3.28, "least_unscreened_plasma_energy_over_polarisations_eV": 2.75, "polarisation_of_plasmon_and_onset": "in the direction in which the crystal conducts best", "lowest_plasmon_eV": 1.44, "interband_onset_eV": null, "width_of_clear_window_above_plasmon_eV": 0.76, "reflectance_percent": {"450 nm": 21, "550 nm": 18, "633 nm": 12, "650 nm": 11}, "permittivity_at_633_nm": {"ε1": 4.1, "ε2": 0.79}, "dip_in_reflectance": {"wavelength_nm": 410, "reflectance_percent": 18}, "interband_ε2": {"0.5 eV": 1.5, "0.75 eV": 6.3, "1 eV": 3.1, "1.25 eV": 1.9, "1.5 eV": 0.79, "2 eV": 0.7, "3 eV": 2.6, "5 eV": 6.0}, "colour_CIELAB": {"L*": 49, "a*": -9, "b*": -7, "C*": 11}, "sunlight_absorbed_by_an_opaque_piece_percent": 68, "daylight_through_a_10_nm_film_percent": 81, "width_of_hyperbolic_range_eV": 0.0, "absorption_of_a_small_sphere_in_water_um2_per_um3": {"400 to 700 nm": 6.8, "700 to 1350 nm": 21}, "mean_interband_ε2_from_800_to_2500_nm": 2.9}, "ground_state": {"method": "r²SCAN+rVV10", "program": "dft", "energy_above_hull_meV_per_atom": 70, "magnetic_order": "none"}, "notes_on_the_results": {"notes": ["The free electrons' plasma energy is 3.28 eV (3.7 along b, 3.4 at 52° from a and 2.8 at 34° from c). The plasmon is given for light polarised in the direction in which the crystal conducts best. With the transitions between bands, the lowest plasmon lies at 1.44 eV, where that polarisation's ε₁ rises through zero and ε₂, with the free electrons' part, is 0.67.", "Up to 8 eV, the mean ε₂ of the transitions between bands has local peaks of 6.4 at 0.8 eV, 3.6 at 2.7 eV, 6.9 at 4.5 eV and 7.7 at 6.6 eV. For light polarised in the direction in which the crystal conducts best, the ε₂ of the transitions between bands is already over 1 at 0.3 eV, the lowest energy that is looked at, so no onset is given. But it falls under 1 higher up. Counting only energies below 5 eV, it stays there longest from 0.49 eV, and that stretch ends at 2.20 eV. It stays under 1 from the plasmon up to 2.20 eV, which is a clear window of 0.76 eV.", "Between 0.5 and 5 eV, a small sphere of it in water absorbs with its most prominent peak at 1.19 eV, where its cross-section for each volume is 65 μm² per μm³ and ε is −3.5 + 1.1i for the polarisation that absorbs most. The sphere's plasmon needs ε₁ near −3.5 and a small ε₂.", "From 7.03 eV to 7.50 eV, ε₁ is negative for one polarisation and positive for another, and that is the widest of several such stretches. But to count as hyperbolic it has to be larger in size than ε₂ in both, and no such range is 0.05 eV wide. Within that stretch it comes nearest at 7.40 eV, where ε is −0.46 + 7.5i at 30° from c and 0.41 + 7.2i at 49° from a."]}, "run_times": {"this_property": ["r²SCAN+rVV10 single point with independent-particle optics (11 atoms, 240 k-points, 197 bands, k·p interpolation between the k-points): 88 s on 16 vCPUs (AMD EPYC)."]}}